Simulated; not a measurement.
{"formula": "HfSiO4", "space_group": "I4_1/amd", "property": "a dopant's or impurity's charge states, levels and formation energy", "of": {"defect": "Ag on Si's site"}, "series": ["Guests on Si's site in HfSiO4 (I4_1/amd)", "Ag on Si's site in different crystals"], "results": {"r²SCAN": {"method": {"name": "r²SCAN supercell at one k-point, searched from several starting structures in PBEsol, corrected for its size, and set against HSE06's band edges, with the energies of the states that are stable or nearly so from a larger supercell of 252 atoms", "program": "VASP 6.6.1 for the supercells and the alignment of the band edges, and our DFT code for the host's permittivities, gap in HSE06 and competing phases, with our own scripts for the search, the relaxations and the size correction", "known_error": "As it's run here, against 33 measured levels of 4d and 5d metals on a site (21 in Si or Ge), this method was 0.18 eV off on average, or 14% of the gap (35% at worst), and mostly too high, where guessing mid-gap is 26% off. Any that it didn't find in the gap (5) count as at its edge. That passed our mark. The tests of the method as it's run here weren't blind: the calculation, and our rules for which values count, were refined after results on those cases had been seen, though nothing was fitted to them. Formation energies were checked only for 8 interstitial 3d metals in Si, and were 0.43 eV (16%) from measured ones on average, and mostly too low.", "formation_energies": "They are VASP's, all raised by 0.14 eV, which is our DFT code's difference from it on single points at a charge of −2, each with its own elements. That is because VASP's PAW files here are lighter. At a charge of +1 the shifted energy still lies about 0.11 eV above our DFT code's."}, "values": {"host_band_gap_in_HSE06_eV": 7.25, "stable_charges": [1, 0, -1, -2, -3], "further_charges_may_be_stable": true, "transition_levels": [{"charges": "+1/0", "above_valence_band_eV": 1.21, "below_conduction_band_eV": 6.03}, {"charges": "0/-1", "above_valence_band_eV": 1.91, "below_conduction_band_eV": 5.34}, {"charges": "-1/-2", "above_valence_band_eV": 3.23, "below_conduction_band_eV": 4.01}, {"charges": "-2/-3", "above_valence_band_eV": 4.36, "below_conduction_band_eV": 2.89}], "formation_energy_with_fermi_level_at_valence_band_top_eV": {"+1": 4.68, "0": 5.89, "-1": 7.8, "-2": 11.03, "-3": 15.39}, "formation_energy_with_fermi_level_in_mid_gap_eV": 3.79, "growth_for_these_energies": {"favours_the_defect": "most", "chemical_potentials_from_elements_at_0_K_eV": {"Ag": 0.0, "Si": -7.1}, "in_equilibrium_with": ["elemental Ag", "O₂ gas at 1000 K and 1 bar", "solid HfO₂ from the Materials Project"]}, "unpaired_electrons": {"+1": 0, "0": 1, "-1": 0, "-2": 1, "-3": 0}}, "bader_charges": {"method": "Bader's partition of r²SCAN's density in our DFT code, on VASP's structures and spins, in units of e. They are usually much smaller than formal charges.", "by_the_cell's_charge": {"+1": {"guest": 1.16, "atom_that_it_replaces": 3.32, "nearest_neighbours": [{"element": "O", "count": 4, "mean_charge": -1.03, "in_the_perfect_crystal": -1.53}]}, "0": {"guest": 1.32, "atom_that_it_replaces": 3.32, "nearest_neighbours": [{"element": "O", "count": 4, "mean_charge": -1.04, "in_the_perfect_crystal": -1.53}]}, "−1": {"guest": 1.21, "atom_that_it_replaces": 3.32, "nearest_neighbours": [{"element": "O", "count": 4, "mean_charge": -1.14, "in_the_perfect_crystal": -1.53}]}, "−2": {"guest": 0.98, "atom_that_it_replaces": 3.32, "nearest_neighbours": [{"element": "O", "count": 4, "mean_charge": -1.21, "in_the_perfect_crystal": -1.53}]}, "−3": {"guest": 0.61, "atom_that_it_replaces": 3.32, "nearest_neighbours": [{"element": "O", "count": 4, "mean_charge": -1.24, "in_the_perfect_crystal": -1.53}]}}}, "second_code": {"method": "Our DFT code repeated the stable states in r²SCAN as single points on VASP's structures and spins, with its own PAW files and its own energies of the elements. It then searched each for a lower electronic state, with the spin free and the atoms held. The structures, the band edges, any change in a larger supercell and any hydrogen-like estimate are taken from the first calculation, so those aren't checked.", "levels_above_valence_band": {"(+1/0)": {"VASP_eV": 1.21, "dft_eV": 1.28, "difference_as_percent_of_the_gap": 0.9}, "(0/−1)": {"VASP_eV": 1.91, "dft_eV": 1.92, "difference_as_percent_of_the_gap": 0.2}, "(−1/−2)": {"VASP_eV": 3.23, "dft_eV": 3.26, "difference_as_percent_of_the_gap": 0.4}, "(−2/−3)": {"VASP_eV": 4.36, "dft_eV": 4.35, "difference_as_percent_of_the_gap": -0.2}}, "formation_energy_from_the_elements_in_mid_gap": {"VASP_eV": 10.75, "dft_eV": 10.89, "difference_as_percent": 1.3}, "search_by_charge": {"+1": "It found no state more than 0.05 eV lower.", "0": "It found no state more than 0.05 eV lower.", "−1": "It found no state more than 0.05 eV lower.", "−2": "It found no state more than 0.05 eV lower.", "−3": "It found no state more than 0.05 eV lower."}}, "g0w0": {"method": "Our DFT code ran G₀W₀ from r²SCAN, without spin–orbit coupling, on the host's own cell, with a k-mesh of 3×3×3, and on the defect's closed shells, with the supercell's 96 sites and one k-point. A closed shell's quasiparticle gives the level with the atoms held, and our own code corrects that for the cell's size, taking its charge as a point. VASP's energy of the relaxation that follows is added where an electron leaves, and subtracted where one arrives. A level that takes several electrons at once is the mean of its steps. These levels weren't converged in the cell's size or checked against measurements, and a d or f level can depend strongly on the functional from which G₀W₀ starts.", "host's_gap_eV": 8.12, "levels": {"(+1/0)": {"r²SCAN's_level_as_percent_of_HSE06's_gap": 17, "G₀W₀'s_level_above_its_valence_band_eV": 1.33, "as_percent_of_its_gap": 16, "steps": [{"from_charge": 1, "to_charge": 0, "G₀W₀'s_level_with_the_atoms_held_eV": 3.87, "r²SCAN's_relaxation_energy_eV": 2.67, "change_in_a_larger_supercell_eV": 0.14}]}, "(0/−1)": {"r²SCAN's_level_as_percent_of_HSE06's_gap": 26, "G₀W₀'s_level_above_its_valence_band_eV": 2.26, "as_percent_of_its_gap": 28, "steps": [{"from_charge": -1, "to_charge": 0, "G₀W₀'s_level_with_the_atoms_held_eV": 1.44, "r²SCAN's_relaxation_energy_eV": 0.77, "change_in_a_larger_supercell_eV": 0.05}]}, "(−1/−2)": {"r²SCAN's_level_as_percent_of_HSE06's_gap": 45, "G₀W₀'s_level_above_its_valence_band_eV": 3.41, "as_percent_of_its_gap": 42, "steps": [{"from_charge": -1, "to_charge": -2, "G₀W₀'s_level_with_the_atoms_held_eV": 4.16, "r²SCAN's_relaxation_energy_eV": 0.74, "change_in_a_larger_supercell_eV": -0.01}]}, "(−2/−3)": {"r²SCAN's_level_as_percent_of_HSE06's_gap": 60, "G₀W₀'s_level_above_its_valence_band_eV": 4.62, "as_percent_of_its_gap": 57, "steps": [{"from_charge": -3, "to_charge": -2, "G₀W₀'s_level_with_the_atoms_held_eV": 3.74, "r²SCAN's_relaxation_energy_eV": 0.93, "change_in_a_larger_supercell_eV": -0.06}]}}}}, "HSE06": {"method": {"name": "HSE06 supercell at one k-point, with the atoms relaxed from where r²SCAN left them after a search in PBEsol, and also from where the other hybrid did, and corrected for its size, with r²SCAN's changes of energy in a larger supercell of 252 atoms", "program": "Our DFT code, after the semilocal runs in VASP 6.6.1, with our own scripts for the search, the relaxations and the size correction", "known_error": "As it's run here, against 33 measured levels of 4d and 5d metals on a site (21 in Si or Ge), this method was 0.12 eV off on average, or 10% of the gap (32% at worst), and mostly too high, where guessing mid-gap is 26% off. Any that it didn't find in the gap (6) count as at its edge. That passed our mark. The tests of the method as it's run here weren't blind: the calculation, and our rules for which values count, were refined after results on those cases had been seen, though nothing was fitted to them."}, "values": {"host_band_gap_eV": 7.25, "stable_charges": [1, -1, -2, -3], "further_charges_may_be_stable": true, "transition_levels": [{"charges": "+1/-1", "above_valence_band_eV": 1.72, "below_conduction_band_eV": 5.52}, {"charges": "-1/-2", "above_valence_band_eV": 3.05, "below_conduction_band_eV": 4.19}, {"charges": "-2/-3", "above_valence_band_eV": 4.3, "below_conduction_band_eV": 2.94}], "capture_of_a_carrier": {"charge_before": -1, "captures": "electron", "zero_phonon_line_eV": 4.19, "relaxation_energy_eV": 0.89, "mean_phonon_energy_meV": 86, "huang_rhys_factor": 10.3, "classical_barrier_to_nonradiative_capture_eV": 3.09, "emission_peak_if_radiative_eV": 3.31, "emission_width_at_300_K_eV": 0.67}}}, "DD-RSH-CAM": {"method": {"name": "DD-RSH-CAM supercell at one k-point, with the atoms relaxed from where r²SCAN left them after a search in PBEsol, and corrected for its size, with r²SCAN's changes of energy in a larger supercell of 252 atoms", "program": "Our DFT code, after the semilocal runs in VASP 6.6.1, with our own scripts for the search, the relaxations and the size correction", "known_error": "As it's run here, against 31 measured levels of 4d and 5d metals on a site (21 in Si or Ge), this method was 0.17 eV off on average, or 13% of the gap (32% at worst), and mostly too high, where guessing mid-gap is 25% off. Any that it didn't find in the gap (6) count as at its edge. That passed our mark. It gave no value for 2 more. The tests of the method as it's run here weren't blind: the calculation, and our rules for which values count, were refined after results on those cases had been seen, though nothing was fitted to them."}, "values": {"host_band_gap_eV": 8.89, "stable_charges": [1, -1, -2, -3], "further_charges_may_be_stable": true, "transition_levels": [{"charges": "+1/-1", "above_valence_band_eV": 2.9, "below_conduction_band_eV": 5.99}, {"charges": "-1/-2", "above_valence_band_eV": 3.69, "below_conduction_band_eV": 5.21}, {"charges": "-2/-3", "above_valence_band_eV": 5.29, "below_conduction_band_eV": 3.6}], "capture_of_a_carrier": {"charge_before": -1, "captures": "electron", "zero_phonon_line_eV": 5.21, "relaxation_energy_eV": 1.0, "mean_phonon_energy_meV": 89, "huang_rhys_factor": 11.2, "classical_barrier_to_nonradiative_capture_eV": 4.45, "emission_peak_if_radiative_eV": 4.21, "emission_width_at_300_K_eV": 0.72}}}}, "formation_energy_from_the_elements_in_mid_gap": {"about": "The guest comes from its element at 0 K, and any atom that it replaces returns to its own, so no compound limits their chemical potentials. The Fermi level is in the middle of HSE06's gap, and each method has its own lowest charge there. The elements have r²SCAN's structures and magnetic orders in each method, but for weak moments and moves worth under 0.05 eV, and any change that r²SCAN found in a larger supercell is added in each, except as the notes on HSE06 say. Unless it's noted otherwise, the r²SCAN and rev-vdW-DF2 values are VASP's, shifted by our DFT code's difference from it on single points in r²SCAN. The HSE06 value comes from the same code and supercells as its levels, with no dispersion forces. The rev-vdW-DF2 value comes from single points in VASP on r²SCAN's structures and spins, at each charge within 0.5 eV of the lowest in r²SCAN. HSE06's and rev-vdW-DF2's formation energies haven't been checked against measurements.", "r²SCAN": {"program": "VASP, shifted towards our DFT code", "charge": -2, "energy_eV": 10.89}, "HSE06": {"program": "our DFT code", "charge": -2, "energy_eV": 11.2, "by_charge_with_fermi_level_at_valence_band_top_eV": {"+1": 11.95, "−1": 15.39, "−2": 18.45, "−3": 22.75}}, "rev-vdW-DF2": {"program": "VASP, shifted towards our DFT code", "charge": -2, "energy_eV": 10.64}, "agreement": {"on_the_sign": "they agree", "spread_eV": 0.56, "spread_as_percent_of_the_mean_size": 5}}, "explaining_quantities": {"about": "These are for the first supercell, and the charges that came out stable, except those whose energy is only an estimate. Each functional relaxes from the last one's structure, and stops once it's predicted to gain under 8 meV more (16 in r²SCAN, after its first step), so distances may be a few hundredths of an Å off its own minimum, or still the last one's. One k-point can split bonds that should be equal, by as much as 6% for a soft centre in a narrow gap, and so a splitting of that size doesn't show a real distortion. A guest's move off its site may be false too. Orbitals are Kohn–Sham ones at the supercell's one k-point, which misses the band edges, and count from that functional's own valence-band top with no correction for the cell's charge, so they aren't transition levels. The nearest atoms needn't all be bonded.", "host_band_edges_on_r²SCAN's_structure_with_the_mean_potentials_aligned": {"r²SCAN": {"valence_band_top_eV": 0.0, "conduction_band_bottom_eV": 5.95}, "HSE06": {"valence_band_top_eV": -0.82, "conduction_band_bottom_eV": 6.43}}, "host_static_permittivity_in_r²SCAN_principal_values": [11.6, 11.6, 11.6], "r²SCAN": {"moments_and_shares": "within VASP's atomic spheres", "nearest_atoms_of_the_replaced_atom_Å": {"O": [1.63, 1.63, 1.63, 1.63]}, "by_charge": {"+1": {"nearest_atoms_Å": {"O": [1.88, 1.89, 1.96, 2.27]}, "guest_off_its_site_Å": 1.03, "largest_move_of_a_host_atom_Å": 1.43, "the_cell's_moment_μB": 0, "highest_filled_orbital": {"eV": 0.78, "percent_on_the_guest": 5}, "lowest_empty_orbital": {"eV": 2.19, "percent_on_the_guest": 40}}, "0": {"nearest_atoms_Å": {"O": [1.88, 1.88, 2.02, 2.02]}, "guest_off_its_site_Å": 0.48, "largest_move_of_a_host_atom_Å": 0.52, "the_cell's_moment_μB": 1, "moment_on_the_guest_μB": 0.2, "highest_filled_orbital": {"eV": 0.13, "percent_on_the_guest": 20}, "lowest_empty_orbital": {"eV": 1.04, "percent_on_the_guest": 28}}, "-1": {"nearest_atoms_Å": {"O": [1.88, 1.88, 2.12, 2.12]}, "guest_off_its_site_Å": 0.61, "largest_move_of_a_host_atom_Å": 0.53, "the_cell's_moment_μB": 0, "highest_filled_orbital": {"eV": 0.78, "percent_on_the_guest": 29}, "lowest_empty_orbital": {"eV": 1.95, "percent_on_the_guest": 43}}, "-2": {"nearest_atoms_Å": {"O": [1.93, 1.93, 2.21, 2.21]}, "guest_off_its_site_Å": 0.67, "largest_move_of_a_host_atom_Å": 0.57, "the_cell's_moment_μB": 1, "moment_on_the_guest_μB": 0.45, "highest_filled_orbital": {"eV": 1.94, "percent_on_the_guest": 44}, "lowest_empty_orbital": {"eV": 2.77, "percent_on_the_guest": 51}}, "-3": {"nearest_atoms_Å": {"O": [1.98, 1.99, 2.37, 2.37]}, "guest_off_its_site_Å": 0.86, "largest_move_of_a_host_atom_Å": 0.67, "the_cell's_moment_μB": 0, "highest_filled_orbital": {"eV": 2.86, "percent_on_the_guest": 57}, "lowest_empty_orbital": {"eV": 5.95, "percent_on_the_guest": 0}}}}, "HSE06": {"moments_and_shares": "Hirshfeld's and Voronoi's, in our DFT code", "nearest_atoms_of_the_replaced_atom_Å": {"O": [1.62, 1.62, 1.62, 1.62]}, "by_charge": {"+1": {"nearest_atoms_Å": {"O": [1.87, 2.26]}, "guest_off_its_site_Å": 1.01, "largest_move_of_a_host_atom_Å": 1.43, "the_cell's_moment_μB": 0, "highest_filled_orbital": {"eV": 0.83, "percent_on_the_guest": 5}, "lowest_empty_orbital": {"eV": 3.68, "percent_on_the_guest": 37}}, "-1": {"nearest_atoms_Å": {"O": [1.85, 1.85, 2.09, 2.09]}, "guest_off_its_site_Å": 0.59, "largest_move_of_a_host_atom_Å": 0.5, "the_cell's_moment_μB": 0, "highest_filled_orbital": {"eV": 0.86, "percent_on_the_guest": 22}, "lowest_empty_orbital": {"eV": 3.24, "percent_on_the_guest": 41}}, "-2": {"nearest_atoms_Å": {"O": [1.91, 1.91, 2.18, 2.18]}, "guest_off_its_site_Å": 0.65, "largest_move_of_a_host_atom_Å": 0.55, "the_cell's_moment_μB": 1, "moment_on_the_guest_μB": 0.52, "highest_filled_orbital": {"eV": 2.08, "percent_on_the_guest": 37}, "lowest_empty_orbital": {"eV": 4.24, "percent_on_the_guest": 50}}, "-3": {"nearest_atoms_Å": {"O": [1.98, 1.98, 2.37, 2.37]}, "guest_off_its_site_Å": 0.86, "largest_move_of_a_host_atom_Å": 0.67, "the_cell's_moment_μB": 0, "highest_filled_orbital": {"eV": 2.98, "percent_on_the_guest": 50}, "lowest_empty_orbital": {"eV": 7.22, "percent_on_the_guest": 0}}}}, "DD-RSH-CAM": {"moments_and_shares": "Hirshfeld's and Voronoi's, in our DFT code", "nearest_atoms_of_the_replaced_atom_Å": {"O": [1.61, 1.61, 1.61, 1.61]}, "by_charge": {"+1": {"nearest_atoms_Å": {"O": [1.91, 2.19, 2.39]}, "guest_off_its_site_Å": 1.13, "largest_move_of_a_host_atom_Å": 1.47, "the_cell's_moment_μB": 2, "moment_on_the_guest_μB": 0.56, "highest_filled_orbital": {"eV": 1.03, "percent_on_the_guest": 30}, "lowest_empty_orbital": {"eV": 5.01, "percent_on_the_guest": 39}}, "-1": {"nearest_atoms_Å": {"O": [1.84, 1.84, 2.09, 2.09]}, "guest_off_its_site_Å": 0.58, "largest_move_of_a_host_atom_Å": 0.49, "the_cell's_moment_μB": 0, "highest_filled_orbital": {"eV": 0.89, "percent_on_the_guest": 18}, "lowest_empty_orbital": {"eV": 4.76, "percent_on_the_guest": 43}}, "-2": {"nearest_atoms_Å": {"O": [1.91, 1.91, 2.18, 2.18]}, "guest_off_its_site_Å": 0.62, "largest_move_of_a_host_atom_Å": 0.55, "the_cell's_moment_μB": 1, "moment_on_the_guest_μB": 0.57, "highest_filled_orbital": {"eV": 1.88, "percent_on_the_guest": 32}, "lowest_empty_orbital": {"eV": 6.04, "percent_on_the_guest": 54}}, "-3": {"nearest_atoms_Å": {"O": [1.98, 1.98, 2.37, 2.37]}, "guest_off_its_site_Å": 0.83, "largest_move_of_a_host_atom_Å": 0.65, "the_cell's_moment_μB": 0, "highest_filled_orbital": {"eV": 3.1, "percent_on_the_guest": 49}, "lowest_empty_orbital": {"eV": 8.85, "percent_on_the_guest": 0}}}}}, "structure": {"host": {"relaxed_in": "r²SCAN", "relaxed_by": "our DFT code", "origin_choice": 2, "cell": {"a": 6.581, "c": 5.971}, "sites": [["Hf", "4a", 0, 0.75, 0.125], ["Si", "4b", 0, 0.25, 0.375], ["O", "16h", 0, 0.0654, 0.1948]], "starting_structure": "a measured one from the Crystallography Open Database"}, "defect_in_r²SCAN": {"supercell_vectors_Å": [[6.581, -6.581, 5.971], [6.581, 6.581, 5.971], [-6.581, -6.581, 5.971]], "the_16_nearest_atoms_from_the_guest_by_charge_Å": {"+1": [["O", -0.96, 0.8, -1.41], ["O", 0.55, -0.85, 1.59], ["O", -1.55, -1.19, 0.15], ["O", 2.17, 0.63, -0.29], ["O", -2.11, -0.76, 1.35], ["O", 0.35, 2.66, 0.51], ["O", 1.17, -0.66, -2.44], ["Si", 2.41, -0.61, -1.37], ["O", 2.48, -1.79, -0.28], ["O", -0.86, 1.47, 2.64], ["Hf", 2.52, -0.61, 1.77], ["Hf", -0.88, -0.4, -3.03], ["Si", -0.87, 2.71, 1.59], ["Hf", -0.89, 2.81, -1.47], ["Hf", -0.8, -0.61, 3.16], ["O", -2.08, 2.73, 0.51]], "0": [["O", -0.99, -0.7, 1.43], ["O", 0.7, 0.99, -1.44], ["O", 0.24, -1.53, -1.3], ["O", 1.53, -0.24, 1.3], ["O", -0.84, 2.82, 0.37], ["O", -2.82, 0.84, -0.37], ["Hf", 0.32, -0.38, 3.06], ["Hf", 0.38, -0.32, -3.07], ["O", 0.29, 1.73, 2.59], ["O", -1.73, -0.29, -2.59], ["Si", 0.35, 2.93, 1.49], ["Si", -2.93, -0.35, -1.49], ["O", 1.57, 2.95, 0.42], ["O", -2.95, -1.57, -0.42], ["Hf", 0.37, 3.02, -1.56], ["Hf", -3.02, -0.37, 1.56]], "-1": [["O", 0.8, 0.92, -1.43], ["O", -0.92, -0.8, 1.43], ["O", 0.31, -1.65, -1.3], ["O", 1.65, -0.32, 1.3], ["O", -0.74, 2.73, 0.37], ["O", -2.74, 0.74, -0.37], ["Hf", 0.44, -0.47, 3.02], ["Hf", 0.47, -0.44, -3.02], ["O", 0.38, 1.65, 2.59], ["O", -1.65, -0.37, -2.59], ["Si", 0.45, 2.84, 1.49], ["Si", -2.84, -0.45, -1.49], ["Hf", 0.47, 2.91, -1.58], ["Hf", -2.92, -0.47, 1.57], ["O", -2.87, -1.67, -0.43], ["O", 1.67, 2.88, 0.43]], "-2": [["O", -0.92, -0.86, 1.47], ["O", 0.86, 0.92, -1.47], ["O", 0.44, -1.72, -1.31], ["O", 1.72, -0.44, 1.31], ["O", -0.72, 2.76, 0.38], ["O", -2.77, 0.72, -0.38], ["Hf", 0.48, -0.52, 2.98], ["Hf", 0.52, -0.48, -2.98], ["O", -1.61, -0.42, -2.58], ["O", 0.42, 1.61, 2.58], ["Si", 0.48, 2.8, 1.48], ["Si", -2.8, -0.48, -1.48], ["Hf", 0.5, 2.85, -1.6], ["Hf", -2.85, -0.5, 1.6], ["O", -2.83, -1.71, -0.43], ["O", 1.71, 2.83, 0.43]], "-3": [["O", -0.77, -1.08, 1.47], ["O", 1.06, 0.82, -1.47], ["O", 0.67, -1.84, -1.32], ["O", 1.89, -0.61, 1.29], ["O", -2.72, 0.64, -0.42], ["O", -0.59, 2.75, 0.39], ["O", -1.45, -0.53, -2.59], ["O", 0.58, 1.5, 2.56], ["Hf", 0.63, -0.64, 2.92], ["Hf", 0.69, -0.59, -2.95], ["Si", -2.65, -0.58, -1.49], ["Si", 0.63, 2.7, 1.46], ["Hf", -2.65, -0.6, 1.58], ["Hf", 0.65, 2.7, -1.61], ["O", -2.68, -1.82, -0.45], ["O", 1.87, 2.73, 0.42]]}}}, "notes": {"on all the methods": ["Charges from +1 to −3 were calculated, in a supercell of 96 atoms whose images lie 11.1 Å apart. There, at one mean-value k-point, away from Γ, VASP relaxed 61 defect structures with PBEsol, and then, with r²SCAN, the best at each charge that the defect held. A relaxation stops, often at its first step in the second functional, once it is predicted to gain under 4 meV more in the first or 8 meV in the second (16 after its first step), and that gain is counted. One that runs out of steps may have up to 50 meV left. The size correction (after Kumagai and Oba) uses a static permittivity of 11.6. Of the structures in PBEsol, 36 began from random distortions, at charges of +1, 0, −1, −2 and −3, and two of these came to no usable end. Where PBEsol left other forms near the best there, the lowest few were relaxed in r²SCAN too. Last, two in PBEsol began from the best structure of a nearby charge. That stage, with its finds carried to nearby charges, lowered the first supercell's own state by 0.17 eV at +1. Since the first supercell's size can decide between close structures, one more of them, at a charge of 0, was relaxed in r²SCAN in a larger one too. No clearly lower state came of that.", "Only the nearest neighbours are listed, so longer bonds may be left out.", "Every value leaves out spin–orbit coupling, which in r²SCAN hardly changes the host's gap.", "The host was relaxed with its symmetry kept. On a coarser k-mesh that both codes took, VASP's gap with the supercell's PAW files differs from our DFT code's in HSE06 by −0.108 eV (−1.5%), and in DD-RSH-CAM by −0.195 eV (−2.2%). The conduction-band bottom is set by our DFT code's gap, so depths below it from VASP's cells would change by as much against VASP's own.", "DD-RSH-CAM's share of exact exchange comes from the electronic permittivity in r²SCAN, and wasn't made self-consistent. Fitted to the screening in the random-phase approximation on r²SCAN's bands, its inverse range is 1.49 Å⁻¹.", "The search can still miss a lower structure. In 91 settled defects of a random sample, twelve further random starting structures at each charge that they held lowered the least energy at some Fermi level by over 0.1 eV in 11, in r²SCAN's first supercell. The median of those falls was 0.4 eV (17% of the gap), and the largest 1.9 eV. Counting unstable charges too, 27 of 424 states fell by over 0.1 eV. This record's values include no such further random structures.", "At a charge of +1, the stage with random starts replaced the search's earlier state, for a gain of under 0.5 eV. That earlier state didn't go on to any larger supercell or hybrid, where it could be the lower. ", "To scale any error here, 0.1 eV is 1.4% of this crystal's gap in HSE06. The tests and other runs of ours that the methods' notes cite mostly used earlier builds of the programs."], "on r²SCAN": ["Aligned by the mean electrostatic potential, HSE06's valence-band top lies 0.82 eV below r²SCAN's, and its conduction-band bottom 0.48 eV above r²SCAN's, whose gap is 5.95 eV with the supercell's settings. Unless it is said below, a deep level stays put while those edges move, so its depth changes by that edge's shift.", "With r²SCAN, VASP also relaxed the states that are stable or nearly so in a larger supercell, of 252 atoms whose images lie 14.5 Å apart, and corrected them likewise. That changed their energies by −0.21 eV at +1, −0.02 eV at 0, +0.03 eV at −1, +0.02 eV at −2 and −0.03 eV at −3. The results include those changes, while the structures and the relaxation that follows a capture are the first cell's. Any other charge takes the change of the nearest one that was repeated. A still larger cell might move (+1/0) by up to as much again, either way. For the charge +1 the larger cell seems to have fallen into a lower form. Relaxed again in r²SCAN from HSE06's structure, the first cell reaches a like one, 0.06 eV below its earlier state. So at that charge r²SCAN's structure, orbitals and any capture are that form's, as are any single points on it, while its energy is still the larger cell's.", "At a charge of −3, it has 4 O at 1.98 to 2.37 Å, where Si had 4 O at 1.62 Å, and lies 0.9 Å off the site. At a charge of −2, with one unpaired electron and 48% of the atoms' spin on one Ag, it has 4 O at 1.93 to 2.21 Å, where Si had 4 O at 1.62 Å, and lies 0.7 Å off the site. At a charge of −1, it has 4 O at 1.88 to 2.12 Å, where Si had 4 O at 1.62 Å, and lies 0.6 Å off the site. At a charge of 0, with one unpaired electron and 82% of the atoms' spin on two O and one Ag, it has 4 O at 1.88 to 2.02 Å, where Si had 4 O at 1.62 Å, and lies 0.5 Å off the site. At a charge of +1, it has 4 O at 1.88 to 2.27 Å, where Si had 4 O at 1.62 Å (of which 1 O is now 2.62 Å away), and lies 1.0 Å off the site, and one O atom has moved 1.4 Å off its site, and two O have formed a bond of 1.39 Å.", "Of that relaxation, 0.34 eV is the correction for the cell's size, mostly for the ions' polarisation beyond it. The motion and its forces are only those within the cell. By the forces that set off that motion, the phonons' mean energy is 77 meV, and so the Huang–Rhys factor is 9.5. That makes the band 0.56 eV wide at half its height in the cold, and 0.59 eV at 300 K. The two states' parabolas cross 3.6 eV up, which is the classical barrier to capture without light. Any error in HSE06's gap passes into these energies. Stiff modes rule the phonons' mean energy, so the Huang–Rhys factor is a lower bound. This isn't the light of a transition within Ag's own d or f shells, which wasn't calculated. The electron is taken from its band's edge, though by this method it first traps itself in this crystal, by 0.55 eV, which would lower the zero-phonon line by as much. In our tests of an earlier version of this method in GaN, emission peaks were 0.15 to 0.9 eV too low, or 4 to 26% of its gap.", "Where Ag has a partly filled d or f shell, its levels are less sure, since r²SCAN misplaces such a shell. The search stops at a charge of +1, though the defect may have more electrons to lose. So a level may be missing, and the formation energy too high where the Fermi level is low.", "O₂ is taken as no richer than at 1000 K and 1 bar, and all else is at 0 K. With the Fermi level less than 2.11 eV below the conduction-band bottom its energy is below zero, so it would form until it had pushed the Fermi level back.", "The supercell's shape and volume were held, and the strain around this Ag reaches its images, so the formation energies may be too high or too low.", "HSE06 often makes so wide a gap too narrow, by a few tenths of an eV or, in the widest, by over 2 eV, so levels may lie further from one edge or both than is given, and one just inside the true gap may be missed. The edges' error also passes into the formation energies of charged states, and of those with a shallow or localised carrier.", "The chemical potentials rest on energies at 0 K in r²SCAN, by our DFT code, of the elements, the host and any competing phases, each relaxed within its symmetry and searched for lower magnetic states in small cells. Those phases were picked from lists of known and predicted crystals by earlier calculations and learned potentials' estimates, so one may have been missed. Unmeasured cells that seem to be only the host with a little of the guest weren't counted."], "on HSE06": ["Our DFT code then relaxed the perfect cell and seven of the defect's structures in HSE06, on the same lattice. The perfect cell's atoms moved by up to 0.01 Å, which gained 0.07 eV, and the defect's structures were given the same moves beforehand. The valence-band top and the gap of 7.24 eV are HSE06's by our DFT code for the crystal's own cell, whose atoms were relaxed likewise, but on a k-mesh and with its symmetry kept. That hardly changed the gap.", "At each structure's end our DFT code searched for a lower electronic state, with the net spin free. The atoms were held in that search, so it can miss a state that is lower only once they have moved. At a charge of +1 the state that counts is that search's, with no net spin, and lies 0.32 eV below the state with two unpaired electrons from which the search began, which is part of its gain on relaxing.", "At a charge of +1 the defect was also relaxed from the structure and spin that it has in DD-RSH-CAM, which gave no clearly lower state that it holds tightly.", "With r²SCAN, VASP also relaxed the states that are stable or nearly so in a larger supercell, of 252 atoms whose images lie 14.5 Å apart, and corrected them likewise. That changed their energies by −0.21 eV at +1, −0.02 eV at 0, +0.03 eV at −1, +0.02 eV at −2 and −0.03 eV at −3. HSE06 wasn't run in that cell, and its energies at those charges are given the same changes. A still larger cell might move a level by up to as much again, either way. Any other charge takes the change of the nearest one that was repeated. An exception is a charge of +1, where HSE06's energy is changed by −0.15 eV instead. There the larger cell seems to have fallen into a lower form that HSE06's cell already has, and whose gain would otherwise count twice. Relaxed in r²SCAN from HSE06's structure, and corrected likewise, the first cell too ends below its earlier energy, by at least the part that is left out.", "As the Fermi level rises through the gap, the defect's charge goes from +1 to −1, then −2, then −3. (+1/−1) lies 1.72 eV above the valence-band top and 5.52 eV below the conduction-band bottom. It takes more than one electron at once, but there the charge 0 lies 0.00 eV higher, so near that a negative U isn't shown. (−1/−2) lies 3.05 eV above the valence-band top and 4.19 eV below the conduction-band bottom. (−2/−3) lies 4.30 eV above the valence-band top and 2.94 eV below the conduction-band bottom.", "Counting from the valence-band top, the study from r²SCAN's energies, in the same gap, has (+1/0) at 1.21 eV; (0/−1) at 1.91 eV; (−1/−2) at 3.23 eV; (−2/−3) at 4.36 eV.", "At a charge of −3, it has 4 O at 1.98 to 2.37 Å, where Si had 4 O at 1.62 Å, and lies 0.9 Å off the site. At a charge of −2, with one unpaired electron and 52% of the atoms' spin on one Ag, it has 4 O at 1.91 to 2.18 Å, where Si had 4 O at 1.62 Å, and lies 0.6 Å off the site. At a charge of −1, it has 4 O at 1.85 to 2.09 Å, where Si had 4 O at 1.62 Å, and lies 0.6 Å off the site.", "The defect's own relaxation in HSE06 gained 0.36 eV at +1, 0.04 eV at 0, 0.04 eV at −1, 0.03 eV at −2 and 0.02 eV at −3.", "At a charge of −1 the defect can capture an electron from the conduction-band bottom, which frees 4.19 eV. The atoms then move, by 1.6 amu^½ Å in mass-weighted distance, and give 0.89 eV to phonons, so the emission peaks at 3.31 eV. Of that relaxation, 0.34 eV is the correction for the cell's size, mostly for the ions' polarisation beyond it. The motion and its forces are only those within the cell. By the forces that set off that motion, the phonons' mean energy is 86 meV, and so the Huang–Rhys factor is 10. That makes the band 0.65 eV wide at half its height in the cold, and 0.67 eV at 300 K. The two states' parabolas cross 3.1 eV up, which is the classical barrier to capture without light. Any error in HSE06's gap passes into these energies. Stiff modes rule the phonons' mean energy, so the Huang–Rhys factor is a lower bound. This isn't the light of a transition within Ag's own d or f shells, which wasn't calculated. This hybrid's light, as it's calculated here, wasn't checked against measurement.", "Where Ag has a partly filled d or f shell, its levels are less sure, since its starting structures and spins come from semilocal functionals, and a hybrid too can misplace such a shell. The search stops at a charge of +1, though the defect may have more electrons to lose. So a level may be missing where the Fermi level is low.", "HSE06 often makes so wide a gap too narrow, by a few tenths of an eV or, in the widest, by over 2 eV, so levels may lie further from one edge or both than is given, and one just inside the true gap may be missed."], "on DD-RSH-CAM": ["Our DFT code then relaxed the perfect cell and six of the defect's structures in DD-RSH-CAM, on the same lattice. The perfect cell's atoms moved by up to 0.01 Å, which gained 0.30 eV, and the defect's structures were given the same moves beforehand. The valence-band top and the gap of 8.89 eV are DD-RSH-CAM's by our DFT code for the crystal's own cell, whose atoms were relaxed likewise, but on a k-mesh and with its symmetry kept. That narrowed the gap by 0.03 eV. DD-RSH-CAM's share of exact exchange falls from 100% at short range to 27% at long range, which is the inverse of the crystal's electronic permittivity, and is half way between at 0.3 Å. Where a band edge is made of d levels whose shell isn't full, DD-RSH-CAM's gap can be far too wide: by 1 to 3 eV in the monoxides from MnO to NiO (Liu et al., 2020, J. Phys.: Condens. Matter 32, 015502). In our tests it is 0.7 eV too wide in TiO₂, whose shell is empty, and in LiCoO₂, whose cobalt has no moment, it is 6.5 eV where HSE06 gives 4.2.", "At each structure's end our DFT code searched for a lower electronic state, with the net spin free. The atoms were held in that search, so it can miss a state that is lower only once they have moved. For the states that count it found none more than 0.03 eV lower.", "With r²SCAN, VASP also relaxed the states that are stable or nearly so in a larger supercell, of 252 atoms whose images lie 14.5 Å apart, and corrected them likewise. That changed their energies by −0.21 eV at +1, −0.02 eV at 0, +0.03 eV at −1, +0.02 eV at −2 and −0.03 eV at −3. DD-RSH-CAM wasn't run in that cell, and its energies at those charges are given the same changes. A still larger cell might move a level by up to as much again, either way. Any other charge takes the change of the nearest one that was repeated.", "As the Fermi level rises through the gap, the defect's charge goes from +1 to −1, then −2, then −3. (+1/−1) lies 2.90 eV above the valence-band top and 5.99 eV below the conduction-band bottom. It takes more than one electron at once, but there the charge 0 lies 0.08 eV higher, so near that a negative U isn't shown. (−1/−2) lies 3.69 eV above the valence-band top and 5.21 eV below the conduction-band bottom. (−2/−3) lies 5.29 eV above the valence-band top and 3.60 eV below the conduction-band bottom.", "Counting from the valence-band top, the study from r²SCAN's energies, in HSE06's gap of 7.2 eV, has (+1/0) at 1.21 eV; (0/−1) at 1.91 eV; (−1/−2) at 3.23 eV; (−2/−3) at 4.36 eV.", "At a charge of −3, it has 4 O at 1.98 to 2.37 Å, where Si had 4 O at 1.61 Å, and lies 0.8 Å off the site. At a charge of −2, with one unpaired electron and 57% of the atoms' spin on one Ag, it has 4 O at 1.91 to 2.18 Å, where Si had 4 O at 1.61 Å, and lies 0.6 Å off the site. At a charge of −1, it has 4 O at 1.84 to 2.09 Å, where Si had 4 O at 1.61 Å, and lies 0.6 Å off the site. At a charge of +1, with two unpaired electrons and 81% of the atoms' spin on two O and one Ag, it has 3 O at 1.90 to 2.19 Å, where Si had 4 O at 1.61 Å (of which 1 O is now 2.63 Å away), and lies 1.1 Å off the site, and one O atom has moved 1.5 Å off its site, and two O have formed a bond of 1.28 Å.", "The defect's own relaxation in DD-RSH-CAM gained 0.10 eV at +1, 0.11 eV at 0, 0.05 eV at −1, 0.05 eV at −2 and 0.07 eV at −3.", "At a charge of −1 the defect can capture an electron from the conduction-band bottom, which frees 5.21 eV. The atoms then move, by 1.6 amu^½ Å in mass-weighted distance, and give 1.00 eV to phonons, so the emission peaks at 4.21 eV. Of that relaxation, 0.35 eV is the correction for the cell's size, mostly for the ions' polarisation beyond it. The motion and its forces are only those within the cell. By the forces that set off that motion, the phonons' mean energy is 89 meV, and so the Huang–Rhys factor is 11. That makes the band 0.70 eV wide at half its height in the cold, and 0.72 eV at 300 K. The two states' parabolas cross 4.5 eV up, which is the classical barrier to capture without light. Any error in DD-RSH-CAM's gap passes into these energies. Stiff modes rule the phonons' mean energy, so the Huang–Rhys factor is a lower bound. This isn't the light of a transition within Ag's own d or f shells, which wasn't calculated. This hybrid's light, as it's calculated here, wasn't checked against measurement.", "Where Ag has a partly filled d or f shell, its levels are less sure, since its starting structures and spins come from semilocal functionals, and a hybrid too can misplace such a shell. The search stops at a charge of +1, though the defect may have more electrons to lose. So a level may be missing where the Fermi level is low.", "The search can miss holes that are trapped on separate anions, and the hybrid was given a further start for them only where its notes say so, on one choice of atoms. So a state with several holes may lie lower than any here, by some tenths of an eV or more, which would move or add levels on the valence band's side."]}, "run_times": ["HSE06 single point, with a search for lower states, in our DFT code, 2 runs (96 atoms): 594 to 658 s each on 8 vCPUs (AMD EPYC).", "HSE06 relaxation, with a search for lower states, in our DFT code, 8 runs (96 atoms): 410 to 15,618 s each on 8 vCPUs (AMD EPYC, Intel Xeon).", "HSE06 band edges of the host in our DFT code (12 atoms): 18 s on 16 vCPUs (AMD EPYC).", "HSE06 relaxation of the host's own cell in our DFT code (12 atoms): 39 s on 8 vCPUs (AMD EPYC).", "HSE06 band edges of the host in our DFT code (12 atoms): 88 s on 8 vCPUs (Intel Xeon).", "DD-RSH-CAM single point, with a search for lower states, in our DFT code, 2 runs (96 atoms): 839 to 986 s each on 8 vCPUs (AMD EPYC).", "DD-RSH-CAM relaxation, with a search for lower states, in our DFT code, 7 runs (96 atoms): 620 to 8,222 s each on 8 vCPUs (AMD EPYC, Intel Xeon).", "DD-RSH-CAM band edges of the host in our DFT code (12 atoms): 33 s on 16 vCPUs (AMD EPYC).", "DD-RSH-CAM relaxation of the host's own cell in our DFT code (12 atoms): 637 s on 8 vCPUs (Intel Xeon).", "DD-RSH-CAM band edges of the host in our DFT code (12 atoms): 148 s on 8 vCPUs (Intel Xeon).", "HSE06 single point of a reference in our DFT code, 2 runs (1 to 2 atoms): 11 to 16 s each on 8 vCPUs (AMD EPYC).", "r²SCAN single point, with a search for lower states, in our DFT code, 6 runs (96 atoms): 58 to 426 s each on 8 vCPUs (AMD EPYC, Intel Xeon).", "r²SCAN single point of a reference in our DFT code, 2 runs (1 to 2 atoms): 3 to 4 s each on 8 vCPUs (AMD EPYC).", "G₀W₀ of the host in our DFT code (12 atoms): 10 s on 16 vCPUs (AMD EPYC).", "G₀W₀ of a doped supercell in our DFT code, 3 runs (96 atoms): 89 to 111 s each on 16 vCPUs (AMD EPYC, Intel Xeon)."]}